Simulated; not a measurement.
{"formula": "YRh5SnP2", "space_group": "P4/mmm", "property": "relaxed structure and formation energy", "method": {"name": "r²SCAN", "program": "dft", "known_error": "On compounds other than oxides and halides in our tests, it missed measured formation enthalpies by 0.06 eV per atom and volumes by 1.6% on average. Its competing phases and elements may have used any of our builds. Put on one zero, their energies agreed within 0.13 meV per atom in nine of ten, but about one magnetic run in fifty ended in another state."}, "notes": ["A learned potential took the relaxation's first steps, and DFT finished it. No distortion of lower symmetry was looked for, except any that an order of spins or orbitals brings, so the crystal may be unstable against one.", "The values with spin–orbit coupling rest on a further run, with no atom moved. All the others leave it out.", "The hull is built from a list of measured and predicted phases of these elements, in the same method. Most of those were relaxed by a learned potential and then loosely by DFT, which in a few left the potential's cell as it was.", "In our tests the cohesive energies of 22 transition metals missed by 0.4 eV per atom on average, and a compound carries its elements' errors in proportion.", "The states at the Fermi level are averaged over about 0.1 eV.", "A label such as Rh1 counts that element's sites, in the structure's order.", "Our list of phases has no other structure of this formula, so none was compared.", "r²SCAN puts grey tin, the reference for Sn, about 0.1 eV per atom too far below white tin, the metal (against the real difference in Mehl et al., arXiv:2010.07168). So a metal's formation energy can be about 0.1 eV too high for each Sn atom, as our fit to measured intermetallics also finds, with a wide scatter. That changes its energy above the hull only where elemental Sn is a competing phase."], "structure": {"cell": {"a": 4.017, "c": 8.589}, "sites": [["Y", "1a", 0, 0, 0], ["Rh", "1d", 0.5, 0.5, 0.5], ["Rh", "4i", 0, 0.5, 0.2655], ["Sn", "1b", 0, 0, 0.5], ["P", "2h", 0.5, 0.5, 0.1378]], "relaxed_in": "r²SCAN", "before_relaxation": {"source": "a calculated one from the Alexandria database", "space_group": "P4/mmm", "cell": {"a": 4.048, "c": 8.654}, "sites": [["Y", "1a", 0, 0, 0], ["Rh", "1d", 0.5, 0.5, 0.5], ["Rh", "4i", 0, 0.5, 0.2646], ["Sn", "1b", 0, 0, 0.5], ["P", "2h", 0.5, 0.5, 0.1362]]}}, "values": {"formation_energy_eV_per_atom": -0.941, "energy_above_hull_meV_per_atom": 0, "cohesive_energy_eV_per_atom": 5.54, "band_gap_eV": 0.0, "states_at_fermi_level_per_eV_per_atom": 0.29, "unenhanced_sommerfeld_coefficient_mJ_per_K2_per_mol_of_atoms": 0.68, "density_g_per_cm3": 9.4, "volume_Å3_per_atom": 15.4, "magnetic_order": "none", "formation_energy_with_spin_orbit_eV_per_atom": -0.937, "band_gap_with_spin_orbit_eV": 0.0, "states_at_fermi_level_with_spin_orbit_per_eV_per_atom": 0.3, "dimensions_of_bonding": 3, "is_polar": false, "nearest_neighbours_Å": {"Rh–P": 2.29, "Rh–Sn": 2.84, "Y–Rh": 3.04}, "neighbours": {"Y": "8 Rh at 3.04 Å and 8 P at 3.08 Å", "Rh1": "4 Sn at 2.84 Å, 8 Rh at 2.84 Å and 2 P at 3.11 Å", "Rh2": "2 P at 2.29 Å (123° apart), 6 Rh at 2.84 Å, 2 Sn at 2.84 Å and 2 Y at 3.04 Å", "Sn": "12 Rh at 2.84 Å [cuboctahedron]", "P": "5 Rh (4 at 2.29 and 1 at 3.11 Å), 1 P at 2.37 Å and 4 Y at 3.08 Å"}, "lowest_mixture_of_other_formulas": [{"formula": "Y3Rh9Sn3P2", "space_group": "P-62m", "share_of_atoms": 0.378, "formation_energy_eV_per_atom": -0.913, "structure_is_by_analogy": true}, {"formula": "Y6Rh20P13", "space_group": "P-3", "share_of_atoms": 0.289, "formation_energy_eV_per_atom": -1.153, "structure_is_by_analogy": true}, {"formula": "Rh2P", "space_group": "Fm-3m", "share_of_atoms": 0.244, "formation_energy_eV_per_atom": -0.844, "structure_is_from": "the Materials Project"}, {"formula": "RhSn", "space_group": "Pnma", "share_of_atoms": 0.089, "formation_energy_eV_per_atom": -0.488, "structure_is_by_analogy": true}], "energy_above_that_mixture_meV_per_atom": -13}, "notes_on_the_results": {"notes": ["Through its 8 P, Y shares faces with 4 Y, and edges with 4 Y. That count leaves out Rh and Sn.", "The formation energy is relative to hcp Y (ferromagnetic in r²SCAN, unlike the real metal; the moments lower that metal by about 40 meV per Y atom), fcc Rh, grey Sn and black P (measured enthalpies usually start from red P or else from white P, which lies higher).", "The RhSn in the mixture lies 27 meV per atom below a measured form, which is in space group P2_13 (COD 1538742).", "The relaxed crystal is itself among the listed phases, one from Alexandria.", "No lower state came from starting with parallel or opposed spins.", "Its electrons could fill whole bands, but these overlap the next by at least 0.83 eV."]}, "run_times": {"relaxation_and_ground_state": ["The learned potential PET-MAD, first guess at the structure, which DFT may not use (9 atoms): 22 s on 4 vCPUs (Intel Xeon).", "r²SCAN single point, 10 runs: from 4 s (9 atoms, 216 k-points, light settings) to 25 s (18 atoms, 108 k-points, spin-polarised, light settings) on 4 vCPUs (AMD EPYC), summing to 2.0 min.", "r²SCAN single point (18 atoms, 128 k-points, spin-polarised, light settings): 14 s on 16 vCPUs (AMD EPYC).", "r²SCAN relaxation (9 atoms, 294 k-points, 4 steps): 11 s on 4 vCPUs (AMD EPYC).", "r²SCAN single point with band energies (9 atoms, 294 k-points, bands at 160 k-points): 7 s on 16 vCPUs (AMD EPYC).", "r²SCAN single point with density of states (9 atoms, 128 k-points, 1,024-point k-mesh for the density of states): 13 s on 4 vCPUs (AMD EPYC).", "r²SCAN+SOC single point with density of states (9 atoms, 128 k-points, 1,024-point k-mesh for the density of states): 17 s on 16 vCPUs (AMD EPYC).", "Together these used 21 vCPU-minutes."]}}